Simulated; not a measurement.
{"property": "cleavage", "host": "Co", "host_structure": "hcp", "plane": "(1 0 -1 4)", "series": ["The cleavage of hcp Co", "The cleavage of hcp crystals on (1 0 -1 4)"], "definition": "The work of separation is the energy to part the crystal at a cut, per unit area, and so is the sum of the two new faces' energies. The rigid one moves the two sides apart with no atom relaxed, and the traction is its slope with the opening. The cut is the one with the lowest relaxed work that was found in the plane's own cell, and the lowest work also counts any wider cell that was searched. Griffith's toughness is the stress intensity at which a sharp mode-I crack on this plane releases the lowest work, by anisotropic elasticity in plane strain. It is given as a range over the directions of the crack's front. It leaves out lattice trapping and plastic flow, so a ductile metal's real toughness is far higher. The z axis is the plane's normal, so a slab's upper face is (1 0 -1 4).", "method": "PBEsol in VASP 6.6.1 (a patched build), on 34 atoms that are 15.3 Å thick, in a cell of 2.46 × 9.39 Å, with about 12.5 Å of vacuum once they're apart. The learned potential PET-OMat ranked 4 cuts of the plane's own cell, and searched the lowest for other forms, in 98 relaxations from shakes and bursts of heat. No wider cell was searched. PBEsol then relaxed the starts that are listed, and every value and structure here is DFT's. No atom was added or removed, and a reconstruction of a longer period would be missed. Proposed forms in which a layer peels off, or a whole dense plane of a clean face slides onto other sites, were left out, since in a metastable crystal they begin another phase. The slab's middle, with 8 of its atoms, was held as in the crystal. The rest was relaxed on 48 k-points, and the energy is on 126 k-points, with Methfessel–Paxton smearing of 0.16 eV and, where its faces differ, a dipole correction. A relaxation had that only if the slab has a gap and its two vacuum levels differ by over 1 eV. The closed cell has the same points in the plane, and its cut was opened by lengthening its third vector, with fewer points along that as it opens, which can move the curve's tail by up to 3% of the work. All values are from plane waves to 600 eV and the PAW dataset Co_sv_GW. Stresses were corrected for the basis's Pulay stress. The runs had collinear spin, from a ferromagnetic start. r²SCAN, RPBE and r²SCAN+rVV10 repeated the key energies, and the traction at PBEsol's peak, as single points on its structures, strained to their own lattices, but for r²SCAN+rVV10, which is on r²SCAN's. The other functionals had the starting moments of PBEsol's magnetic states, and tried no others. Bader's charges are from critic2. Neighbours are listed out to 2.98 Å, or to 1.22 times the nearest one's distance if that is more, and gaps are those on the k-mesh. There is no spin–orbit coupling, zero-point motion or temperature.", "known_errors": "The main method missed its check against published measurements, most of them taken from abstracts or at second hand: Griffith's toughness was off by 64% (1.3 MPa√m) at the median of 12 measured planes of metallic crystals, and too low in 9, as plastic flow adds to the real one, and the order was right in 60% of the pairs whose measurements differ by over 30%. The plane of lowest toughness was one that is seen to cleave most readily in 36 of 47 crystals. In a sample of planes, a finer k-mesh or a thicker slab moved the work by under 1%, but by 3% where a face reconstructs deeply. Single points in a second code, our DFT code, on the same structures gave most works within 2%, and all within about 4%. With dispersion a slab still attracts its images: twice the vacuum raised such functionals' works by up to 0.013 J/m², which is 3% of a layered crystal's. A harder search of the wider cells was then added wherever a wider form competes, except in metallic elements, but such a plane may have a still lower one. The traction is that of the cut of the lowest rigid work, and on the learned potential another cut's peak is over 10% lower in 4% of planes. r²SCAN overstates ferromagnetic metals' moments, so PBEsol is the main method here.", "rigid_work_of_separation_J_per_m2": {"PBEsol": 6.12, "r2SCAN": 5.38, "RPBE": 4.61, "r2SCAN+rVV10": 6.11}, "relaxed_work_of_separation_J_per_m2": {"PBEsol": 5.92, "r2SCAN": 5.18, "RPBE": 4.44, "r2SCAN+rVV10": 5.89}, "agreement_on_the_lowest_work": "The methods span 1.48 J/m², or 28% of their mean size.", "peak_traction_GPa": {"PBEsol": 37.2, "r2SCAN": 33.8, "RPBE": 29.1, "r2SCAN+rVV10": 35.9}, "agreement_on_the_traction": "The methods span 8.1 GPa, or 24% of their mean size.", "opening_at_the_peak_PBEsol_ang": 0.6, "Griffith_toughness_PBEsol_MPa_sqrt_m": [1.44, 1.48], "stiffness_along_the_normal_PBEsol_GPa": 436, "cut": {"bonds_broken_in_the_cell": "12 Co–Co of 2.44 Å, 4 Co–Co of 2.46 Å", "outermost_atoms": "1 Co on both faces", "gap_between_its_atomic_planes_ang": 0.3, "bonds_broken_per_nm2": 69.3, "rigid_work_per_broken_bond_PBEsol_eV": 0.55}, "perfect_crystal_PBEsol": {"space_group": "P6_3/mmc (194)", "conventional_cell_to_which_the_indices_refer": {"a_ang": 2.457, "c_ang": 3.969, "gamma": 120.0}, "atoms": [{"element": "Co", "neighbours_ang": "6 Co at 2.439, 6 Co at 2.457", "bader_charge_e": 0.0, "moment_muB": 1.63}]}, "rigid_opening_PBEsol": {"columns": ["opening_ang", "energy_J_per_m2", "traction_GPa", "largest_moment_muB"], "rows": ["0 | 0.0 | 0.04 | 1.63", "0.15 | 0.168 | 20.0 | 1.69", "0.3 | 0.557 | 30.7 | 1.73", "0.45 | 1.062 | 35.7 | 1.77", "0.6 | 1.614 | 37.2 | 1.79", "0.8 | 2.345 | 35.4 | 1.82", "1.05 | 3.173 | 30.5 | 1.84", "1.4 | 4.109 | 22.8 | 1.86", "1.9 | 5.016 | 13.8 | 1.88", "2.6 | 5.688 | 6.01 | 1.89", "3.6 | 6.027 | 1.44 | 1.89", "apart | 6.116 | – | 1.88"]}, "starts_on_the_coarser_mesh_PBEsol": [{"start": "the rigid cut", "work_J_per_m2": 5.92, "ended": "as the one given"}, {"start": "the rigid cut", "cut": {"bonds_broken_in_the_cell": "12 Co–Co of 2.44 Å, 4 Co–Co of 2.46 Å", "outermost_atoms": "1 Co on both faces", "shape": "the sides interlock by 0.60 Å"}, "work_J_per_m2": 6.07}, {"start": "the rigid cut", "cut": {"bonds_broken_in_the_cell": "12 Co–Co of 2.44 Å, 4 Co–Co of 2.46 Å", "outermost_atoms": "1 Co on both faces", "shape": "the sides interlock by 0.30 Å"}, "work_J_per_m2": 6.03}, {"start": "a shake of the best", "work_J_per_m2": 5.92}], "relaxed_slab_PBEsol": {"work_function_eV": 4.58, "moment_muB_per_cell": 55.05, "outermost_atoms_of_either_face": [{"element": "Co", "depth_ang": 0.0, "moved_outwards_ang": -0.14, "moved_sideways_ang": 0.01, "neighbours_ang": "1 Co at 2.315, 2 Co at 2.362, 2 Co at 2.420, 2 Co at 2.457", "bader_charge_e": 0.0, "moment_muB": 1.82}, {"element": "Co", "depth_ang": 0.57, "moved_outwards_ang": -0.11, "moved_sideways_ang": 0.01, "neighbours_ang": "3 Co at 2.361, 2 Co at 2.394, 2 Co at 2.457", "bader_charge_e": 0.02, "moment_muB": 1.85}, {"element": "Co", "depth_ang": 0.81, "moved_outwards_ang": -0.05, "moved_sideways_ang": 0.0, "neighbours_ang": "1 Co at 2.382, 2 Co at 2.406, 4 Co at 2.421, 2 Co at 2.457", "bader_charge_e": -0.01, "moment_muB": 1.73}, {"element": "Co", "depth_ang": 1.34, "moved_outwards_ang": 0.01, "moved_sideways_ang": 0.01, "neighbours_ang": "2 Co at 2.362, 2 Co at 2.394, 1 Co at 2.441, 4 Co at 2.459, 2 Co at 2.491", "bader_charge_e": -0.04, "moment_muB": 1.63}, {"element": "Co", "depth_ang": 1.6, "moved_outwards_ang": 0.06, "moved_sideways_ang": 0.0, "neighbours_ang": "1 Co at 2.367, 2 Co at 2.422, 4 Co at 2.456, 3 Co at 2.483", "bader_charge_e": -0.02, "moment_muB": 1.71}], "structure": {"cell_ang": [[2.457, 0.0, 0.0], [0.0, 9.392, 0.0], [0.0, 0.0, 27.5]], "atoms_ang": ["Co -3.686 -5.750 6.392", "Co -1.229 0.235 6.961", "Co -2.457 -3.828 7.203", "Co 0.000 2.138 7.735", "Co -1.229 -1.896 7.991", "Co 1.229 4.097 8.662", "Co 0.000 0.029 8.964", "Co 2.457 6.037 9.538", "Co 1.229 1.962 9.860", "Co 3.686 7.935 10.436", "Co 2.457 3.885 10.770", "Co 4.915 9.862 11.355", "Co 3.686 5.810 11.645", "Co 6.143 11.796 12.245", "Co 4.915 7.743 12.545", "Co 7.372 13.725 13.144", "Co 6.143 9.672 13.444", "Co 8.601 15.654 14.044", "Co 7.372 11.601 14.343", "Co 9.829 17.582 14.943", "Co 8.601 13.529 15.243", "Co 11.058 19.515 15.842", "Co 9.829 15.463 16.133", "Co 12.287 21.441 16.718", "Co 11.058 17.390 17.051", "Co 13.515 23.363 17.628", "Co 12.287 19.288 17.950", "Co 14.744 25.297 18.524", "Co 13.515 21.228 18.825", "Co 15.972 27.221 19.497", "Co 14.744 23.187 19.752", "Co 17.201 29.154 20.284", "Co 15.972 25.090 20.527", "Co 18.430 31.075 21.095"]}}, "run_times": ["PBEsol relaxation of the crystal, in VASP (2 atoms): 621 s on 16 vCPUs (AMD EPYC).", "a search of cuts and their faces on the learned potential PET-OMat (34 atoms): 248 s on 16 vCPUs (AMD EPYC).", "PBEsol relaxation of a slab, in VASP, 3 runs (34 atoms): 14,870 to 19,616 s each on 32 vCPUs (AMD EPYC).", "PBEsol relaxation of a slab, from a shake, in VASP (34 atoms): 16,587 s on 32 vCPUs (Intel Xeon).", "PBEsol single point of a slab, in VASP, 5 runs (34 atoms): 3,405 to 9,829 s each on 32 vCPUs (AMD EPYC).", "PBEsol single point of the closed cell, in VASP (34 atoms): 13,298 s on 32 vCPUs (AMD EPYC).", "PBEsol single point of a partly opened cut, in VASP, 10 runs (34 atoms): 10,730 to 18,658 s each on 32 vCPUs (AMD EPYC, Intel Xeon).", "r²SCAN relaxation of the crystal, in VASP (2 atoms): 538 s on 16 vCPUs (AMD EPYC).", "r²SCAN single point of the closed cell, in VASP (34 atoms): 14,255 s on 32 vCPUs (AMD EPYC).", "r²SCAN single point of a slab, in VASP, 2 runs (34 atoms): 14,212 to 14,246 s each on 32 vCPUs (AMD EPYC).", "r²SCAN single point of a partly opened cut, in VASP (34 atoms): 30,788 s on 32 vCPUs (AMD EPYC).", "RPBE relaxation of the crystal, in VASP (2 atoms): 219 s on 16 vCPUs (AMD EPYC).", "RPBE single point of the closed cell, in VASP (34 atoms): 8,802 s on 32 vCPUs (AMD EPYC).", "RPBE single point of a slab, in VASP, 2 runs (34 atoms): 11,843 to 12,662 s each on 32 vCPUs (AMD EPYC).", "RPBE single point of a partly opened cut, in VASP (34 atoms): 17,816 s on 32 vCPUs (AMD EPYC).", "r²SCAN+rVV10 single point of the closed cell, in VASP (34 atoms): 17,146 s on 32 vCPUs (Intel Xeon).", "r²SCAN+rVV10 single point of a slab, in VASP, 2 runs (34 atoms): 14,420 to 15,107 s each on 32 vCPUs (AMD EPYC, Intel Xeon).", "r²SCAN+rVV10 single point of a partly opened cut, in VASP (34 atoms): 31,627 s on 32 vCPUs (AMD EPYC).", "PBEsol phonons and stiffness of the unstrained crystal, in VASP (36 atoms): 15,939 s on 32 vCPUs (Intel Xeon)."]}